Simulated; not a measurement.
{"formula": "Ca2Ag", "space_group": "C2/m", "property": "Bader charges", "method": {"name": "r²SCAN, with Bader's analysis of the density", "program": "our DFT code", "known_error": "In our tests on over 100 crystals, our DFT code's and VASP's mean charges of an element differed by 0.01 e in the median, and by about 0.3 e at most, in perchlorates, where our DFT code's match a calculation with all the electrons."}, "notes": ["Sites are numbered by element in the order of the structure's list, and are given only where an element's atoms differ by 0.05 e or more.", "A Bader charge is not an oxidation state: in a salt it's usually smaller, and in an alloy it also counts how the atoms share the space.", "Our own script averages the atoms' charges, and gives any maximum of the density on a bond between two like atoms of a non-metal or metalloid to those atoms.", "Electrons between the atoms, as in an electride, count as an atom's unless the density has a maximum there."], "values": {"mean_charges_e": {"Ca": 1.03, "Ag": -2.06}, "charges_of_unlike_sites_e": {"Ca1": 1.23, "Ca2": 0.83}, "mean_basin_volumes_Å3": {"Ca": 23.4, "Ag": 49.3}}, "structure": {"cell": {"a": 12.959, "b": 4.113, "c": 8.818, "beta": 125.15}, "sites": [["Ca", "4i", 0.084, 0, 0.3746], ["Ca", "4i", 0.3292, 0, 0.921], ["Ag", "4i", 0.3788, 0, 0.3256]], "relaxed_in": "r²SCAN", "starting_structure": "a calculated one from the Alexandria database"}, "ground_state": {"method": "r²SCAN", "program": "our DFT code", "energy_above_hull_meV_per_atom": 18, "magnetic_order": "none"}, "notes_on_the_results": {"notes": ["The remaining notes are on the crystal's structure and ground state.", "Another structure of this formula, one from Alexandria in space group Pnma, lies 7 meV per atom below the crystal."]}, "run_times": {"this_property": ["Our DFT code, r²SCAN single point with Bader charges (6 atoms, 450 k-points): 23 s on 4 vCPUs (Intel Xeon)."]}}